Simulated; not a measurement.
{"formula": "Mn3InSb5", "space_group": "P6/mmm", "property": "magnetic moments under pressure", "method": {"name": "r²SCAN, from cells of slightly less and more volume with the shape and atoms relaxed, at 0 K", "program": "dft", "known_error": "In our tests of r²SCAN on three strongly magnetic metals, the net moment's fall with pressure was within 12% of the measured one in two of them, but three times too small in YFe₂, and in 29 crystals whose d ln m/d ln V was 1 or more, another meta-GGA found no magnetic order in half, and typically differed by a factor of two in the rest."}, "notes": ["The values leave out spin–orbit coupling.", "The remaining notes are on the crystal's structure and ground state.", "r²SCAN can give a metal moments that are too large, or that the real one lacks, and can choose the wrong order.", "r²SCAN's large moments on Mn made several metals' volumes over 5% too large in our tests."], "caution": "Some of these results are doubtful; see the notes after them.", "values": {"log_moment_slope_with_log_volume": 0.58, "hydrostatic_bulk_modulus_GPa": null}, "structure": {"cell": {"a": 5.459, "c": 8.533}, "sites": [["Mn", "3f", 0.5, 0, 0], ["In", "1b", 0, 0, 0.5], ["Sb", "1a", 0, 0, 0], ["Sb", "4h", "1/3", "2/3", 0.266]], "relaxed_in": "r²SCAN", "starting_structure": "a calculated one from the Open Quantum Materials Database"}, "ground_state": {"method": "r²SCAN", "program": "dft", "energy_above_hull_meV_per_atom": 208, "magnetic_order": "antiferromagnetic", "kind_of_order_is_decided_in_this_method": false}, "notes_on_the_results": {"notes": ["With 2% less and more volume (steps of 0.02 in ln V), and the shape and atoms relaxed, in the same magnetic order, the pressure changes by +0.67 and −0.58 GPa, which is a bulk modulus of 31.2 GPa. Each 1% of volume changes a by 0.22% and c by 0.56%. Since layers, chains and molecules are too easily squeezed without dispersion forces, that modulus can't be trusted, and nor can a slope per GPa, so neither counts as a result.", "The integral of the spin density's size, which is 1.21 μB per atom, changes by −1.16% when squeezed and by +1.14% when stretched, so d ln m/d ln V is 0.58.", "In this method a strain lowers the structure's energy, so it is mechanically unstable, and these results are for it with its symmetry kept.", "The remaining notes are on the crystal's structure and ground state.", "The magnetic order is undecided, since the lowest states are too close to rank with confidence."]}, "run_times": {"this_property": ["r²SCAN relaxation in a fixed cell, 7 runs (18 atoms, 243 k-points, spin-polarised): from 19 s (2 steps) to 81 s (3 steps) on 16 vCPUs, summing to 5.5 min."]}}